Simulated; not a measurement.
{"formula": "Ba3Sr3InGa2", "space_group": "P-62m", "property": "Bader charges", "method": {"name": "r²SCAN, with Bader's analysis of the density", "program": "our DFT code", "known_error": "In our tests on over 100 crystals, our DFT code's and VASP's mean charges of an element differed by 0.01 e in the median, and by about 0.3 e at most, in perchlorates, where our DFT code's match a calculation with all the electrons."}, "notes": ["A Bader charge is not an oxidation state: in a salt it's usually smaller, and in an alloy it also counts how the atoms share the space.", "Our own script averages the atoms' charges, and gives any maximum of the density on a bond between two like atoms of a non-metal or metalloid to those atoms.", "Electrons between the atoms, as in an electride, count as an atom's unless the density has a maximum there."], "caution": "The crystal's structure or ground state is in some doubt; see the notes after the results.", "structure": {"cell": {"a": 8.652, "c": 5.638}, "sites": [["Ba", "3f", 0.4169, 0, 0], ["Sr", "3g", 0.7373, 0, 0.5], ["In", "1a", 0, 0, 0], ["Ga", "2d", "1/3", "2/3", 0.5]], "relaxed_in": "r²SCAN", "starting_structure": "a calculated one from the Alexandria database"}, "values": {"mean_charges_e": {"Ba": 1.04, "Sr": 1.15, "In": -2.56, "Ga": -2.01}, "mean_basin_volumes_Å3": {"Ba": 35.9, "Sr": 26.1, "In": 68.0, "Ga": 55.6}}, "ground_state": {"method": "r²SCAN", "program": "our DFT code", "energy_above_hull_meV_per_atom": 41, "magnetic_order": "antiferromagnetic"}, "notes_on_the_results": {"notes": ["The remaining notes are on the crystal's structure and ground state.", "Only some starts reach its moments, and DFT often gives such a metal moments that the real one lacks, so this one's may not be real.", "In its magnetic order, a distortion strains the crystal by up to 2.0% and shifts atoms by up to 0.08 Å, which is averaged out in the structure that is given."]}, "run_times": {"this_property": ["Our DFT code, r²SCAN single point with Bader charges (18 atoms, 120 k-points, spin-polarised): 2.2 min on 16 vCPUs (AMD EPYC)."]}}